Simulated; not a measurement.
{"formula": "CaHAsO4·H2O", "space_group": "Pbcn", "property": "point defect", "of": {"defect": "Ca vacancy"}, "method": {"name": "r²SCAN+rVV10 supercell at one k-point, searched from several starting structures in PBEsol, corrected for its size, and set against HSE06's band edges", "program": "VASP 6.6.1, with our DFT code for the band edges and the permittivity, and pydefect 0.10.1 for the correction"}, "notes": ["Charges from +4 to −2 were calculated, in a supercell of 160 atoms whose images lie 10.5 Å apart. There, at one mean-value k-point, away from Γ, VASP relaxed 70 defect structures with PBEsol, and then, with r²SCAN+rVV10, the best at each charge that the defect held. A relaxation stops, often at its first step in the second functional, once it is predicted to gain under 4 meV more in the first or 8 meV in the second, and that gain is counted. One that runs out of steps may have up to 50 meV left. The size correction (after Kumagai and Oba) uses a static permittivity of 6.5 to 8.1 by axis.", "Only the nearest neighbours are listed, so longer bonds may be left out.", "The remaining notes are on the crystal's structure and ground state.", "The gap in r²SCAN+rVV10 is typically 20 to 30% too narrow, by our tests."], "caution": "Some of these results are doubtful; see the notes after them.", "values": {"stable_charges": null, "transition_levels": null, "formation_energy_with_fermi_level_at_valence_band_top_eV": null, "formation_energy_with_fermi_level_in_mid_gap_eV": null}, "structure": {"cell": {"a": 6.877, "b": 7.885, "c": 15.766}, "sites": [["Ca", "8d", 0.1238, 0.1844, 0.0459], ["H", "8d", 0.0841, 0.1254, 0.6498], ["H", "8d", 0.172, 0.0126, 0.2137], ["H", "8d", 0.1857, 0.236, 0.3118], ["As", "8d", 0.1258, 0.4393, 0.8875], ["O", "8d", 0.0438, 0.303, 0.577], ["O", "8d", 0.0448, 0.3677, 0.364], ["O", "8d", 0.1074, 0.0051, 0.6595], ["O", "8d", 0.2037, 0.0626, 0.465], ["O", "8d", 0.2181, 0.3533, 0.7943]], "relaxed_in": "r²SCAN+rVV10", "starting_structure": "a measured one from the Crystallography Open Database"}, "ground_state": {"method": "r²SCAN+rVV10", "program": "our DFT code", "energy_above_hull_meV_per_atom": 5, "magnetic_order": "none"}, "notes_on_the_results": {"notes": ["The band edges are HSE06's, by our DFT code, 6.3 eV apart. Aligned by the mean electrostatic potential, HSE06's valence-band top lies 0.81 eV below r²SCAN+rVV10's, and its conduction-band bottom 0.51 eV above r²SCAN+rVV10's, whose gap is 4.95 eV with the supercell's settings. Unless it is said below, a deep level stays put while those edges move, so its depth changes by that edge's shift.", "The defect's levels aren't settled, since at a charge of +2 and +1 a run didn't finish or didn't settle, and at a charge of +4 the whole cell rearranged.", "The study goes on without counting those runs of the defect, so none of the numbers below is settled. That leaves no calculated state at a charge of +2 and +1, though one there may be stable. It may lie far lower, so any formation energy below may be far too high, and any charge beyond those that were calculated is a guess. The perfect crystal itself may gain by the distortion that one of the defect's states sets off. As the Fermi level rises through the gap, the defect's charge goes from +3 to 0, then −1, then −2. (+3/0) isn't settled: at a charge of +2, a state that holds its electron may be missing. The charge of 0 may not be stable at all, since the state at a charge of +1 may lie lower. (0/−1) isn't settled: it comes out 2.08 eV above the valence-band top and 4.19 eV below the conduction-band bottom, but would move towards the trapped hole's level by as much as that one is too deep. The crossing (0/−2) doesn't depend on that, and lies 2.38 eV above the valence-band top. (−1/−2) lies 2.67 eV above the valence-band top and 3.60 eV below the conduction-band bottom: its hole traps itself on a single O (one with 1 Ca and 2 H neighbours). That comes from the closed shell's own orbital, counted from the band edge, which avoids the self-interaction that spreads such a carrier. This level moves with that edge, so HSE06's shift is no part of its depth.", "At a charge of −2, one H atom nearby moves 1.4 Å towards the site, and then has 1 O at 0.98 Å. At a charge of 0, one H atom nearby moves 2.4 Å, into the empty site, and then has 1 O at 1.01 Å, and two O have formed a bond of 1.45 Å. At a charge of +3, with one unpaired electron and 77% of the atoms' spin on two O, one O atom nearby moves 1.7 Å towards the site, and then has 1 O at 1.20 Å, while 2 other O atoms move 1.2 to 1.4 Å. At a charge of −1 the defect has the trapped hole. 92% of its orbital is on one O. The O's 2 bonds to H, of 0.97 Å, lengthen by between 0.01 and 0.41 Å, and its bond to Ca, of 2.53 Å, lengthens by 1.22 Å. The O moves 0.79 Å relative to those neighbours. A bond forms between one H and one O, which close from 1.94 to 1.07 Å.", "Formation energy, not settled: 2.65 eV with the Fermi level in mid-gap (−0.35 eV at the valence-band top and −3.63 eV at the conduction-band bottom), under the conditions of growth that favour the defect most, with a chemical potential, counted from the element at 0 K, of −6.60 eV for Ca, in equilibrium with O₂ gas at 1000 K and 1 bar, solid H₂O from the Materials Project, solid CaAs₂O₆ from the Materials Project and solid Ca₅(AsO₄)₃(OH) from the Materials Project. Under the conditions that favour it least, it costs 0.68 eV more. Where the energy is below zero, the defect would form until it had moved the Fermi level. These energies put the crystal 5 meV per atom above its competing phases of other formulas, which is within the functional's error, so it is taken as level with them, which narrows the chemical potentials' range or fixes them.", "At a charge of −1 the defect can capture an electron from the conduction-band bottom, which frees 3.60 eV. Its luminescence isn't settled, since its levels aren't, so these numbers are only for information. The atoms then move, by 7.9 amu^½ Å in mass-weighted distance, and give 2.84 eV to phonons, so the emission peaks at 0.76 eV. Of that relaxation, 0.46 eV is the correction for the cell's size, mostly for the ions' polarisation beyond it. The motion and its forces are only those within the cell. By the forces that set off that motion, the phonons' mean energy is 115 meV, and so the Huang–Rhys factor is 25. That makes the band 1.35 eV wide at half its height in the cold, and 1.36 eV at 300 K. The two states' parabolas cross 0.05 eV up, which is the classical barrier to capture without light. Any error in HSE06's gap passes into these energies.", "At a charge of +4, +3, +2, +1 and 0 at least one starting structure didn't settle, or rearranged the whole cell, and is left out. At a charge of 0 or above, the vacancy's holes can bond the anions around it in many ways. So further starting structures brought those anions together, or moved one towards the empty site. The most promising new structures, if any, were also relaxed in r²SCAN+rVV10, and count where it finds them clearly lower. A still lower one isn't ruled out.", "These further numbers aren't settled. Another state at a charge of +4 isn't counted, since the whole cell rearranged. A state at a charge of +2 isn't counted, since the whole cell rearranged and the atoms hadn't come to rest. If they are counted, then by r²SCAN+rVV10's own states, at +4, +3, +2, 0, −1 and −2, without the trapped one, (+4/+3) lies 0.08 eV above the valence-band top, (+3/0) lies 1.50 eV above the valence-band top, the metastable (+3/+2) lies 2.62 eV below the conduction-band bottom and the uncounted state at a charge of +2 misses being stable by 2.16 eV. When the steps in r²SCAN+rVV10 ran out, the energy had fallen by 1.31 eV."], "on_the_method": {"known_error": "This sort of defect wasn't checked systematically, but donors' levels deeper than 0.1 eV were 0.4 eV from measured ones on average, and anion vacancies' 0.6 eV; formation energies were 0.5 eV off for Schottky and Frenkel pairs, nearly all in halides, and a like calculation of neutral oxygen vacancies was 0.8 eV off."}}, "run_times": {"this_property": ["Our DFT code, r²SCAN single point, 2 runs (80 atoms): 17 s (12 k-points) and 28 s (48 k-points) on 16 vCPUs (AMD EPYC).", "Our DFT code, r²SCAN single point with band energies, 3 runs (80 atoms): from 13 s (30 k-points, bands at 4 k-points) to 34 s (12 k-points, bands at 22 k-points) on 16 vCPUs (AMD EPYC), summing to 66 s.", "Our DFT code, HSE06 single point with band energies (80 atoms, 8 k-points, bands at 1 k-point): 3.0 min on 32 vCPUs (AMD EPYC).", "Our DFT code, r²SCAN DFPT Γ-point phonons, permittivity and Born charges with their ground state (80 atoms, 12 k-points, further k-points of its own for the field's response): 3.4 min on 16 vCPUs (AMD EPYC).", "pydefect, finite-size charge corrections, 90 runs: 2 to 4 s each on 4 vCPUs, summing to 4.1 min.", "Its runs, timed or not, include those on the perfect crystal, and any on an element, but not those behind its hull of competing phases."]}}